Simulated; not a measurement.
{"formula": "Li2B3O4F3", "space_group": "P2_12_12_1", "property": "phonon spectrum", "method": {"name": "harmonic phonons by finite displacements in r²SCAN", "program": "The DFT code for the forces and phonopy 4.13 for the interpolation, with our own scripts for the force constants and sums", "known_error": "In our tests of r²SCAN on insulators without moments, the highest optical frequency at Γ, without any longitudinal shift, was typically 1.3% from the measured one (91 crystals) and the entropy at 298 K 1.2% (62), with nine in ten within about 6 and 4%, but one soft polar mode was 30% too low."}, "notes": ["The force constants are from frozen waves at 8 distinct wavevectors, on a superlattice that is at least 9 Å across.", "The LO–TO splitting is from Born charges and ε∞ found by perturbation theory with r²SCAN.", "On a superlattice under 10 Å across the displacements may be off by 5% or more, since it has few of the long waves on which they rest.", "The sums over the modes are given whether or not the crystal survives to each temperature, and leave out anharmonicity and thermal expansion.", "An instability between the calculated wavevectors could be missed, as could a weak one to a uniform strain.", "The Debye temperature is that of a Debye spectrum with the same mean frequency, and can lie far from the usual one, which rests on the sound waves.", "The dispersion's lines are in the reciprocal axes of the conventional cell, and run from Γ up to the wave that doubles the primitive cell. A point with * is interpolated, which is least sure for the lowest branches, and can make a real mode imaginary. At ζ = 0 the longitudinal modes have their shift for that direction. On a superlattice under 10 Å across, a low mode with * can be off by half or more, as one was in our test of HfVGe. Only the lowest and the highest modes are listed, and … stands for the rest.", "Wavevectors q are in the reciprocal axes of the conventional cell.", "The remaining notes are on the crystal's structure and ground state.", "The gap in r²SCAN is typically 20 to 30% too narrow, by our tests."], "structure": {"cell": {"a": 4.848, "b": 8.741, "c": 12.287}, "sites": [["Li", "4a", 0.0856, 0.1457, 0.1031], ["Li", "4a", 0.1697, 0.208, 0.5706], ["B", "4a", 0.0181, 0.921, 0.2689], ["B", "4a", 0.0877, 0.1809, 0.3401], ["B", "4a", 0.0934, 0.4684, 0.0381], ["O", "4a", 0.0296, 0.626, 0.0582], ["O", "4a", 0.0441, 0.3662, 0.1293], ["O", "4a", 0.0445, 0.8271, 0.1812], ["O", "4a", 0.0584, 0.0736, 0.2511], ["F", "4a", 0.0651, 0.9163, 0.5537], ["F", "4a", 0.126, 0.5477, 0.5046], ["F", "4a", 0.1208, 0.7915, 0.854]], "relaxed_in": "r²SCAN", "starting_structure": "a calculated one from the Materials Project"}, "values": {"has_imaginary_modes": false, "highest_frequency_cm-1": 1492, "optical_frequencies_at_gamma_cm-1": [52, 65, 67, 80, 81, 87, 89, 95, 96, 99, 103, 109, 115, 116, 122, 124, 132, 136, 136, 137, 139, 145, 153, 168, 175, 226, 236, 237, 245, 249, 253, 273, 279, 280, 287, 307, 307, 321, 324, 335, 337, 350, 355, 359, 359, 364, 368, 372, 375, 376, 387, 397, 398, 400, 401, 404, 410, 422, 430, 442, 443, 443, 453, 459, 468, 471, 479, 489, 489, 499, 517, 520, 527, 533, 538, 539, 540, 541, 549, 566, 566, 569, 572, 575, 580, 599, 601, 606, 610, 675, 679, 679, 680, 695, 696, 719, 722, 768, 775, 776, 780, 800, 805, 817, 831, 907, 912, 912, 915, 928, 929, 937, 943, 947, 958, 1010, 1016, 1020, 1023, 1025, 1030, 1036, 1040, 1058, 1067, 1092, 1110, 1110, 1144, 1201, 1218, 1225, 1239, 1352, 1357, 1382, 1412, 1414, 1434, 1458, 1492], "frequencies_at_zone_boundary_cm-1": {"q = (0, 0, 1/2)": [33, 33, 45, 45, 73, 73, 74, 74, 86, 86, 92, 92, 106, 106, 111, 111, 122, 122, 127, 127, 134, 134, 136, 136, 144, 144, 173, 173, 228, 228, 246, 246, 251, 251, 276, 276, 283, 283, 306, 306, 325, 325, 338, 338, 352, 352, 359, 359, 370, 370, 375, 375, 382, 382, 394, 394, 399, 399, 411, 411, 425, 425, 447, 447, 450, 450, 460, 460, 476, 476, 494, 494, 510, 510, 527, 527, 537, 537, 540, 540, 546, 546, 568, 568, 573, 573, 578, 578, 600, 600, 608, 608, 677, 677, 682, 682, 698, 698, 721, 721, 771, 771, 779, 779, 802, 802, 824, 824, 909, 909, 914, 914, 928, 928, 942, 942, 964, 964, 1012, 1012, 1024, 1024, 1028, 1028, 1035, 1035, 1075, 1075, 1110, 1110, 1142, 1142, 1212, 1212, 1237, 1237, 1355, 1355, 1412, 1412, 1431, 1431, 1491, 1491], "q = (0, 1/2, 0)": [40, 40, 46, 46, 68, 68, 77, 77, 91, 91, 101, 101, 104, 104, 116, 116, 119, 119, 124, 124, 132, 132, 141, 141, 169, 169, 202, 202, 227, 227, 242, 242, 251, 251, 266, 266, 277, 277, 298, 298, 317, 317, 323, 323, 353, 353, 355, 355, 374, 374, 384, 384, 385, 385, 396, 396, 417, 417, 422, 422, 431, 431, 435, 435, 444, 444, 448, 448, 482, 482, 497, 497, 499, 499, 519, 519, 534, 534, 539, 539, 551, 551, 557, 557, 577, 577, 583, 583, 624, 624, 626, 626, 651, 651, 656, 656, 704, 704, 706, 706, 773, 773, 776, 776, 818, 818, 835, 835, 907, 907, 912, 912, 928, 928, 942, 942, 973, 973, 985, 985, 1018, 1018, 1037, 1037, 1044, 1044, 1070, 1070, 1120, 1120, 1155, 1155, 1207, 1207, 1227, 1227, 1379, 1379, 1420, 1420, 1438, 1438, 1469, 1469], "q = (0, 1/2, 1/2)": [47, 47, 57, 57, 67, 67, 71, 71, 91, 91, 97, 97, 107, 107, 109, 109, 120, 120, 127, 127, 134, 134, 137, 137, 179, 179, 194, 194, 230, 230, 241, 241, 256, 256, 258, 258, 278, 278, 297, 297, 319, 319, 321, 321, 355, 355, 361, 361, 366, 366, 375, 375, 392, 392, 393, 393, 416, 416, 428, 428, 432, 432, 437, 437, 444, 444, 447, 447, 482, 482, 487, 487, 512, 512, 517, 517, 534, 534, 538, 538, 552, 552, 557, 557, 577, 577, 583, 583, 623, 623, 625, 625, 653, 653, 653, 653, 704, 704, 705, 705, 774, 774, 775, 775, 823, 823, 833, 833, 908, 908, 910, 910, 928, 928, 942, 942, 977, 977, 982, 982, 1025, 1025, 1031, 1031, 1045, 1045, 1066, 1066, 1124, 1124, 1146, 1146, 1214, 1214, 1224, 1224, 1380, 1380, 1420, 1420, 1436, 1436, 1469, 1469], "q = (1/2, 0, 0)": [61, 61, 66, 66, 81, 81, 85, 85, 98, 98, 102, 102, 107, 107, 110, 110, 119, 119, 128, 128, 132, 132, 141, 141, 163, 163, 171, 171, 227, 227, 243, 243, 252, 252, 286, 286, 294, 294, 311, 311, 326, 326, 343, 343, 353, 353, 362, 362, 367, 367, 377, 377, 379, 379, 389, 389, 398, 398, 407, 407, 414, 414, 431, 431, 443, 443, 461, 461, 477, 477, 492, 492, 504, 504, 524, 524, 530, 530, 542, 542, 550, 550, 569, 569, 571, 571, 576, 576, 597, 597, 614, 614, 679, 679, 682, 682, 701, 701, 726, 726, 769, 769, 776, 776, 797, 797, 819, 819, 922, 922, 937, 937, 959, 959, 983, 983, 1010, 1010, 1014, 1014, 1024, 1024, 1029, 1029, 1048, 1048, 1055, 1055, 1097, 1097, 1129, 1129, 1192, 1192, 1219, 1219, 1352, 1352, 1389, 1389, 1405, 1405, 1446, 1446], "q = (1/2, 0, 1/2)": [61, 61, 64, 64, 70, 70, 85, 85, 93, 93, 103, 103, 107, 107, 113, 113, 126, 126, 131, 131, 134, 134, 144, 144, 158, 158, 172, 172, 227, 227, 241, 241, 252, 252, 287, 287, 293, 293, 312, 312, 326, 326, 342, 342, 356, 356, 357, 357, 367, 367, 377, 377, 383, 383, 390, 390, 399, 399, 405, 405, 416, 416, 428, 428, 445, 445, 454, 454, 480, 480, 485, 485, 513, 513, 523, 523, 534, 534, 539, 539, 547, 547, 570, 570, 571, 571, 576, 576, 597, 597, 614, 614, 679, 679, 682, 682, 701, 701, 726, 726, 769, 769, 776, 776, 797, 797, 818, 818, 922, 922, 937, 937, 956, 956, 992, 992, 1001, 1001, 1014, 1014, 1025, 1025, 1028, 1028, 1049, 1049, 1055, 1055, 1100, 1100, 1128, 1128, 1191, 1191, 1219, 1219, 1352, 1352, 1390, 1390, 1405, 1405, 1446, 1446], "q = (1/2, 1/2, 1/2)": [64, 64, 64, 64, 84, 84, 84, 84, 100, 100, 100, 100, 111, 111, 111, 111, 124, 124, 124, 124, 142, 142, 142, 142, 190, 190, 190, 190, 232, 232, 232, 232, 256, 256, 256, 256, 299, 299, 299, 299, 322, 322, 322, 322, 359, 359, 359, 359, 372, 372, 372, 372, 391, 391, 391, 391, 408, 408, 408, 408, 431, 431, 431, 431, 443, 443, 443, 443, 478, 478, 478, 478, 511, 511, 511, 511, 539, 539, 539, 539, 557, 557, 557, 557, 580, 580, 580, 580, 624, 624, 624, 624, 654, 654, 654, 654, 711, 711, 711, 711, 773, 773, 773, 773, 821, 821, 821, 821, 930, 930, 930, 930, 972, 972, 972, 972, 1000, 1000, 1000, 1000, 1027, 1027, 1027, 1027, 1051, 1051, 1051, 1051, 1128, 1128, 1128, 1128, 1201, 1201, 1201, 1201, 1379, 1379, 1379, 1379, 1423, 1423, 1423, 1423], "q = (1/2, 1/2, 0)": [69, 69, 70, 70, 77, 77, 81, 81, 98, 98, 100, 100, 106, 106, 109, 109, 126, 126, 128, 128, 144, 144, 146, 146, 185, 185, 193, 193, 228, 228, 235, 235, 252, 252, 262, 262, 296, 296, 302, 302, 321, 321, 323, 323, 355, 355, 366, 366, 371, 371, 375, 375, 390, 390, 391, 391, 398, 398, 415, 415, 427, 427, 430, 430, 444, 444, 453, 453, 474, 474, 479, 479, 500, 500, 519, 519, 536, 536, 540, 540, 557, 557, 559, 559, 579, 579, 581, 581, 622, 622, 626, 626, 654, 654, 654, 654, 709, 709, 712, 712, 772, 772, 773, 773, 819, 819, 822, 822, 927, 927, 932, 932, 971, 971, 974, 974, 993, 993, 1005, 1005, 1024, 1024, 1030, 1030, 1048, 1048, 1055, 1055, 1124, 1124, 1132, 1132, 1200, 1200, 1201, 1201, 1379, 1379, 1380, 1380, 1422, 1422, 1423, 1423]}, "dispersion_cm-1": {"(ζ, 0, 0)": {"ζ = 0": [0, 0, 0, 52, 65, 67, 80, 81, 88, 89, 95, 96, 99, 103, 109, 115, 116, "…", 1412, 1414, 1438, 1458, 1492], "ζ = 1/4*": [33, 42, 48, 66, 67, 72, 75, 85, 88, 90, 98, 102, 104, 109, 113, "…", 1408, 1410, 1416, 1450, 1469], "ζ = 1/2": [61, 61, 66, 66, 81, 81, 85, 85, 98, 98, 102, 102, 107, 107, 110, 110, 119, 119, 128, 128, 132, 132, 141, 141, 163, 163, 171, 171, 227, 227, "…", 1219, 1219, 1352, 1352, 1389, 1389, 1405, 1405, 1446, 1446]}, "(0, ζ, 0)": {"ζ = 0": [0, 0, 0, 52, 65, 68, 80, 81, 87, 89, 95, 96, 99, 103, 109, 115, 115, "…", 1414, 1434, 1447, 1458, 1492], "ζ = 1/4*": [20, 35, 50, 61, 67, 70, 75, 79, 84, 92, 93, 94, 103, 104, 108, "…", 1421, 1429, 1453, 1454, 1485], "ζ = 1/2": [40, 40, 46, 46, 68, 68, 77, 77, 91, 91, 101, 101, 104, 104, 116, 116, 119, 119, 125, 125, 132, 132, 141, 141, 169, 169, 202, 202, 227, 227, "…", 1227, 1227, 1379, 1379, 1420, 1420, 1438, 1438, 1469, 1469]}, "(0, 0, ζ)": {"ζ = 0": [0, 0, 0, 52, 65, 67, 80, 81, 87, 89, 96, 96, 99, 104, 109, 115, 115, "…", 1414, 1425, 1434, 1489, 1492], "ζ = 1/4*": [18, 26, 33, 49, 66, 69, 79, 81, 86, 87, 90, 95, 102, 108, 109, "…", 1413, 1427, 1433, 1490, 1492], "ζ = 1/2": [33, 33, 45, 45, 73, 73, 74, 74, 86, 86, 92, 92, 106, 106, 111, 111, 122, 122, 127, 127, 134, 134, 136, 136, 144, 144, 173, 173, 228, 228, "…", 1237, 1237, 1355, 1355, 1412, 1412, 1431, 1431, 1491, 1491]}}, "density_of_states": {"bin_width_cm-1": 100, "percent_of_modes": [8, 12, 7, 13, 11, 11, 6, 5, 3, 7, 7, 3, 2, 2, 3]}, "mean_frequency_cm-1": 574, "mean_frequency_by_element_cm-1": {"Li": 393, "B": 903, "O": 593, "F": 340}, "debye_temperature_of_the_mean_frequency_K": 1101, "widest_gap_cm-1": 112, "branch_groups": [{"branches": 28, "range_cm-1": [0, 202], "kinetic_energy_percent": {"F": 54, "O": 32}}, {"branches": 60, "range_cm-1": [217, 583], "kinetic_energy_percent": {"Li": 37, "O": 30, "F": 26}}, {"branches": 8, "range_cm-1": [596, 685], "kinetic_energy_percent": {"O": 36, "B": 32, "F": 28}}, {"branches": 4, "range_cm-1": [695, 726], "kinetic_energy_percent": {"B": 54, "O": 37}}, {"branches": 4, "range_cm-1": [768, 780], "kinetic_energy_percent": {"O": 91}}, {"branches": 4, "range_cm-1": [796, 837], "kinetic_energy_percent": {"O": 47, "B": 26, "F": 26}}, {"branches": 24, "range_cm-1": [907, 1158], "kinetic_energy_percent": {"B": 64, "O": 29}}, {"branches": 4, "range_cm-1": [1191, 1240], "kinetic_energy_percent": {"B": 53, "O": 46}}, {"branches": 8, "range_cm-1": [1352, 1492], "kinetic_energy_percent": {"B": 72, "O": 28}}], "zero_point_energy_meV_per_atom": 106.7, "vibrational_free_energy_meV_per_atom": {"50 K": 107, "100 K": 105, "200 K": 98, "298 K": 86, "600 K": 21, "1000 K": -114}, "vibrational_entropy_J_per_K_mol_atoms": {"50 K": 1.3, "100 K": 3.9, "200 K": 9.2, "298 K": 14.3, "600 K": 26.7, "1000 K": 37.9}, "isochoric_heat_capacity_J_per_K_mol_atoms": {"50 K": 2.4, "100 K": 5.3, "200 K": 10.6, "298 K": 14.5, "600 K": 20.6, "1000 K": 23.1}, "isochoric_specific_heat_at_298_K_J_per_g_K": 1.04, "mean_on_site_force_constant_N_per_m": {"Li": 70, "B": 606, "O": 459, "F": 199}, "rms_displacement_along_one_axis_at_298_K_Å": {"Li": 0.135, "B": 0.105, "O": 0.12, "F": 0.149}, "rms_displacement_along_one_axis_at_0_K_Å": {"Li": 0.087, "B": 0.056, "O": 0.06, "F": 0.071}, "rms_displacement_by_axis_at_298_K_Å": {"Li": {"a": 0.142, "b": 0.141, "c": 0.121}, "B": {"a": 0.128, "b": 0.089, "c": 0.095}, "O": {"a": 0.161, "b": 0.087, "c": 0.098}, "F": {"a": 0.138, "b": 0.164, "c": 0.144}}}, "ground_state": {"method": "r²SCAN", "program": "dft", "energy_above_hull_meV_per_atom": 0, "magnetic_order": "none"}, "notes_on_the_results": {"notes": ["The optical frequencies at Γ are without the shift of the longitudinal modes, which takes none above the highest.", "The zone's boundary is listed only where a wave doubles the cell. The softest mode there has 43% of its kinetic energy on F, 33% on O and 17% on B, and moves the atoms mostly along a. F moves furthest."]}, "run_times": {"this_property": ["r²SCAN single point (48 atoms, 32 k-points): 52 s on 4 vCPUs (Intel Xeon).", "r²SCAN single point, 325 runs: from 9 s (48 atoms, 32 k-points) to 45 s (96 atoms, 16 k-points) on 16 vCPUs, summing to 2.3 h.", "r²SCAN DFPT permittivity and Born charges with their ground state (48 atoms, 24 k-points, further k-points of its own for the field's response): 29 s on 16 vCPUs (AMD EPYC).", "phonopy, phonon spectrum and thermal properties from given force constants (48 atoms): 14 s on 4 vCPUs (AMD EPYC).", "phonopy, phonon density of states from given force constants (48 atoms): 5 s on 4 vCPUs (AMD EPYC).", "phonopy, phonon dispersion from given force constants (48 atoms): 3 s on 4 vCPUs (AMD EPYC).", "Together these used 37 vCPU-hours."]}}